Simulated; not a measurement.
{"formula": "Ba2V3O8(OH)", "space_group": "P2_1/m", "property": "magnetic ordering temperature, exchange couplings and magnons", "method": {"name": "r²SCAN+U (U = 1 eV on V) fit to collinear orders' energies, with a classical Monte Carlo", "program": "The DFT code and UppASD 6.0.2", "known_error": "On oxides and fluorides with a U it was mostly too low, and came within a quarter of the measured ordering temperature for 7 of 9 in our first test but only 1 of 11 in a second, where it gave 0.1 to 2 times the measured one, and it was far too high for a ferromagnetic iodide."}, "notes": ["These values belong to the calculated collinear order, which may well not be the real one, and another order would have others.", "The couplings are from the energies of collinear orders, with the relaxed crystal held. 13 runs were made, in cells of up to 60 atoms. The k-meshes have 12 to 24 points.", "The Curie–Weiss temperature is much rougher than an ordering temperature, and can have the wrong sign where couplings compete.", "A coupling's neighbours are the number of such pairs that an atom of its first site has, on average.", "With the same couplings, quantum spins S would have mean-field and Curie–Weiss temperatures (S + 1)/S times as large as these classical ones.", "With a U the couplings and magnons may still be too strong. Classical spins order too low, which can hide that in the temperature.", "An element's sites are numbered as they come in the structure.", "The remaining notes are on the crystal's structure and ground state.", "In our tests on oxides, the gap in r²SCAN with a U missed measured ones by 0.5 eV on average, and was about as often too wide as too narrow.", "r²SCAN+U can choose the wrong magnetic order, or give one to a crystal that really has none."], "caution": "Some of these results are doubtful; see the notes after them.", "structure": {"cell": {"a": 7.887, "b": 6.154, "c": 9.18, "beta": 112.9}, "sites": [["Ba", "2e", 0.2624, 0.25, 0.7546], ["Ba", "2e", 0.6778, 0.25, 0.5878], ["V", "2a", 0, 0, 0], ["V", "2e", 0.0484, 0.25, 0.3339], ["V", "2e", 0.4361, 0.25, 0.1711], ["O", "2e", 0.1934, 0.25, 0.0483], ["O", "2e", 0.2699, 0.25, 0.4577], ["O", "2e", 0.5516, 0.25, 0.0507], ["O", "2e", 0.8243, 0.25, 0.9357], ["O", "2e", 0.9228, 0.25, 0.4447], ["O", "4f", 0.0071, 0.0125, 0.2189], ["O", "4f", 0.498, 0.03, 0.2909], ["H", "2e", 0.7229, 0.25, 0.9731]], "relaxed_in": "r²SCAN+U (U = 1 eV on V)", "starting_structure": "a measured one from the Crystallography Open Database"}, "values": {"neel_temperature_K": null, "mean_field_temperature_K": 46, "curie_weiss_temperature_K": -46, "model_keeps_the_order": true, "magnon_bandwidth_meV": 12, "fastest_magnon_speed_km_per_s": 5.6, "mean_spins_with_what_they_induce_μB": {"V1": 2.0}, "chief_couplings": [{"pair": "V1–V1", "distance_Å": 3.08, "neighbours": 2, "spins": "opposed", "J_meV": -5.93}, {"pair": "V1–V1", "distance_Å": 6.15, "neighbours": 2, "spins": "parallel", "J_meV": 0.04}]}, "ground_state": {"method": "r²SCAN+U", "program": "dft", "energy_above_hull_meV_per_atom": 0, "magnetic_order": "antiferromagnetic"}, "notes_on_the_results": {"notes": ["They are fitted to E = −Σ J e·e over pairs of unit vectors, so a positive J favours parallel spins. There are 4 couplings, out to 9.2 Å, which take in those of longer bonds. Of the couplings, 2 are too small to tell from none, and taken as none. The fit misses the energies by 0.02 meV per spin, where those energies span 12 meV per spin.", "All of one atom's couplings add up to: V1 +11.9 meV. In such a sum each counts as positive where it favours this order. In the model, parallel spins lie 12 meV per spin above this order, with the structure held.", "In the model this order is stable against every small turn, so no spiral, canting or other order lies lower.", "In a classical Monte Carlo (UppASD) it orders at 1.4 K, against 46 K in mean field. Its couplings of over a twentieth of the strongest join the spins only into chains. The Monte Carlo's figure then rests on what little holds the order together, and on the shape of the sample that was simulated, so it isn't given as a value. Whether and where the real crystal orders would also depend on quantum fluctuations and on the anisotropy, which is left out.", "The magnons are from linear spin-wave theory without anisotropy. The long waves' speed in the slowest direction couldn't be settled."]}, "run_times": {"this_property": ["r²SCAN+U single point, 13 runs (spin-polarised): from 15 s (30 atoms, 24 k-points) to 70 s (60 atoms, 12 k-points) on 16 vCPUs (AMD EPYC), summing to 8.1 min.", "UppASD, classical Heisenberg Monte Carlo temperature scan with the model's ground state and spin waves (2 spins and 4 couplings per cell, supercells of some thousands of spins): 21 s on 16 vCPUs (Intel Xeon).", "Together these used 2.3 vCPU-hours."]}}